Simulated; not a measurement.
{"formula": "Ba3MgSn2", "space_group": "Ibam", "property": "band gap", "method": {"name": "HSE06, without phonons or spin–orbit coupling, but for the values that name the coupling", "program": "dft", "known_error": "In our tests on 27 semiconductors to which it gave under 1 eV, HSE06 missed the measured gap by 0.2 eV on average."}, "notes": ["The change that spin–orbit coupling makes to the gap is from HSE06 made self-consistent with it."], "values": {"band_gap_eV": 0.56, "gap_type": "direct", "valence_top_at": "Γ", "conduction_bottom_at": "Γ", "least_direct_gap_eV": 0.56, "band_gap_with_spin_orbit_eV": 0.55, "least_direct_gap_with_spin_orbit_eV": 0.55}, "structure": {"cell": {"a": 8.237, "b": 16.09, "c": 7.333}, "sites": [["Ba", "4a", 0, 0, 0.25], ["Ba", "8j", 0.1884, 0.3229, 0], ["Mg", "4b", 0.5, 0, 0.25], ["Sn", "8j", 0.2116, 0.6091, 0]], "relaxed_in": "r²SCAN", "starting_structure": "a calculated one from the Alexandria database"}, "ground_state": {"method": "r²SCAN", "program": "dft", "energy_above_hull_meV_per_atom": 82, "band_gap_eV": 0.4, "band_gap_with_spin_orbit_eV": 0.39, "magnetic_order": "none"}, "run_times": {"this_property": ["HSE06 single point with band energies (12 atoms, 32 k-points, bands at 9 k-points): 25 s on 32 vCPUs (AMD EPYC).", "HSE06 single point (12 atoms, 9 k-points): 8 s on 16 vCPUs (AMD EPYC).", "HSE06+SOC single point (12 atoms, 9 k-points): 55 s on 16 vCPUs (AMD EPYC).", "Together these used 30 vCPU-minutes."]}}